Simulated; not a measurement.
{"material": "amorphous Ga₀.₆Si₀.₄O₁.₇ on GaN", "family": "amorphous insulators on GaN and silicon carbide", "design": {"channel": "GaN", "host": "Ga", "guest": "Si", "share": 0.4, "nitrogen": 0}, "what": "one cell of amorphous Ga₀.₆Si₀.₄O₁.₇", "formula": "Ga26O73Si17", "method": "Quenched from the melt with the learned potential PET-MAD, which also gave the vibrations, and relaxed with its cell in r²SCAN (our DFT code). The gap with vibrations is from one snapshot, so its difference from the gap at rest is noisy. A gap is at Γ. It passes over one filled level for every 20 anions, and up to as many empty ones that are spread over fewer than ten atoms. The optical permittivity is from r²SCAN in VASP.", "check_against_measurements": {"summary": "Barriers for holes were compared with 18 photoemission values from three groups, mostly of simple oxides on GaN. A change of insulator within one group's values was 0.63 eV off, against 1.03 eV for predicting no change, but among the metal oxides alone it was hardly better than predicting no change. Barriers for electrons failed the same check (1.6 eV off, no better than no change), and oxynitrides, the interface's own dipole and the other properties are unchecked.", "properties": {"barrier for holes": {"bar": "missed, with an error in a change of 0.63 eV, where 0.5 was allowed and predicting no change gives 1.03", "least_change_taken_as_resolved": "0.65 eV"}}, "failed": {"barrier for electrons": "an error in a change of 1.63 eV, against a bar of 0.50 and 1.60 for predicting no change"}}, "known_limit": "Against 12 measured cases on GaN and SiC, ten of this method's conduction edges were within about 0.8 eV, as often high as low. MgO's was about 3 eV too low, and that of an oxide of Al and Ti 1.5 eV too high. So a change in the barrier for electrons between insulators was no better than predicting none.", "caveats": ["By our own rule, a cell is partly crystallised if its cations' strongest Bragg peak is over half a perfect crystal's. Glassy ones have 0.15 to 0.4 of it, and some lie between.", "The hybrid's gaps of these glasses can miss those of real films by about 2 eV either way. Silica's is 9.9 eV against a measured 8.9 (Afanas'ev and Stesmans, 2000), and MgO's barriers on GaN are 2.3 eV for holes and 0.1 for electrons, against a measured 1.2 and 2.8 (Supardan and colleagues, 2019)."], "quench_ps": 14.1, "partly_crystallised": false, "density_g_cm3": 3.314, "optical_permittivity_zz": 2.527, "gap_ev": {"r2scan": 3.136, "hse06": 4.319, "dielectric_dependent_pbe0": 6.591, "dielectric_dependent_pbe0_with_vibrations": 6.3}, "cations": {"Ga": {"anions_around": 4.231, "median_bond_angstrom": 1.876}, "Si": {"anions_around": 4.0, "median_bond_angstrom": 1.617}}, "largest_force_left_ev_angstrom": 0.044, "structure_from_learned_potential": {"lattice_angstrom": [[12.033, 0.0, 0.0], [0.0, 12.033, 0.0], [0.0, 0.0, 12.033]], "sites_fractional": [["O", 0.5338, 0.8388, 0.4421], ["Ga", 0.4924, 0.0324, 0.1336], ["O", 0.6414, 0.0904, 0.1351], ["O", 0.6392, 0.9619, 0.6057], ["Ga", 0.6567, 0.4079, 0.8977], ["O", 0.2131, 0.8109, 0.2032], ["Si", 0.095, 0.7138, 0.4862], ["Si", 0.0553, 0.5002, 0.9687], ["Si", 0.4248, 0.7825, 0.7635], ["O", 0.3569, 0.6312, 0.5895], ["O", 0.2101, 0.1889, 0.9843], ["Ga", 0.5402, 0.0982, 0.6287], ["O", 0.6729, 0.0164, 0.3533], ["Si", 0.5685, 0.9742, 0.8689], ["O", 0.1344, 0.8423, 0.5042], ["Si", 0.8401, 0.7536, 0.5295], ["Ga", 0.81, 0.9755, 0.4149], ["Ga", 0.177, 0.2782, 0.8689], ["O", 0.2921, 0.2719, 0.2583], ["Si", 0.2314, 0.6965, 0.2717], ["O", 0.1338, 0.6781, 0.3627], ["O", 0.6067, 0.1965, 0.525], ["O", 0.8232, 0.8119, 0.6486], ["O", 0.4438, 0.6657, 0.8196], ["O", 0.7185, 0.8508, 0.1453], ["Si", 0.8791, 0.5102, 0.8131], ["O", 0.3103, 0.0519, 0.8172], ["O", 0.0759, 0.0481, 0.4207], ["Si", 0.672, 0.7245, 0.1271], ["O", 0.7889, 0.4791, 0.9147], ["O", 0.7459, 0.4267, 0.589], ["Si", 0.9689, 0.3644, 0.3934], ["O", 0.5911, 0.6864, 0.2278], ["O", 0.8721, 0.0161, 0.273], ["O", 0.6797, 0.2559, 0.2802], ["O", 0.3705, 0.639, 0.0448], ["O", 0.0938, 0.3824, 0.3579], ["Ga", 0.51, 0.7265, 0.3419], ["Si", 0.5325, 0.8872, 0.5625], ["O", 0.3059, 0.4266, 0.0604], ["O", 0.5269, 0.6032, 0.4411], ["Ga", 0.8074, 0.3327, 0.2653], ["Ga", 0.3464, 0.1096, 0.9479], ["O", 0.4089, 0.2574, 0.9102], ["Ga", 0.5372, 0.2267, 0.8326], ["Ga", 0.6477, 0.2483, 0.1162], ["Si", 0.431, 0.2729, 0.257], ["O", 0.9824, 0.5664, 0.8727], ["O", 0.8162, 0.5896, 0.7269], ["O", 0.8515, 0.0405, 0.7308], ["O", 0.7577, 0.6435, 0.5254], ["Ga", 0.5034, 0.6315, 0.593], ["O", 0.4765, 0.1559, 0.3044], ["O", 0.7636, 0.3663, 0.1223], ["Ga", 0.328, 0.8868, 0.27], ["Ga", 0.8271, 0.5056, 0.0761], ["O", 0.0885, 0.3844, 0.9103], ["O", 0.8669, 0.069, 0.5111], ["O", 0.0859, 0.1357, 0.1874], ["O", 0.5129, 0.7806, 0.6488], ["Ga", 0.7322, 0.9841, 0.206], ["Ga", 0.2177, 0.1736, 0.142], ["O", 0.2589, 0.4473, 0.6626], ["Ga", 0.4932, 0.6361, 0.9611], ["Ga", 0.3059, 0.9697, 0.6962], ["O", 0.4592, 0.2275, 0.6809], ["O", 0.9737, 0.4805, 0.0732], ["O", 0.3488, 0.0946, 0.1056], ["O", 0.1612, 0.5754, 0.999], ["O", 0.4698, 0.4044, 0.5629], ["O", 0.6343, 0.2682, 0.9611], ["Si", 0.1719, 0.9663, 0.4651], ["O", 0.9542, 0.3684, 0.528], ["Ga", 0.2302, 0.3424, 0.3911], ["Ga", 0.4343, 0.3714, 0.0125], ["O", 0.4372, 0.9841, 0.595], ["O", 0.8762, 0.4444, 0.3368], ["O", 0.2386, 0.5805, 0.2045], ["O", 0.9244, 0.2434, 0.3377], ["O", 0.1461, 0.6174, 0.567], ["Ga", 0.998, 0.1039, 0.3017], ["O", 0.5746, 0.086, 0.7835], ["Ga", 0.3376, 0.3194, 0.6381], ["Ga", 0.4446, 0.4777, 0.4297], ["O", 0.2517, 0.254, 0.5163], ["Ga", 0.758, 0.925, 0.7197], ["O", 0.6887, 0.9203, 0.8556], ["Ga", 0.5939, 0.3323, 0.6118], ["O", 0.8059, 0.8293, 0.426], ["O", 0.6079, 0.5638, 0.6728], ["O", 0.6057, 0.7188, 0.009], ["O", 0.2789, 0.9677, 0.3864], ["Si", 0.2715, 0.5573, 0.0749], ["O", 0.2886, 0.4805, 0.4463], ["O", 0.0123, 0.1692, 0.6473], ["Si", 0.8889, 0.1192, 0.6314], ["O", 0.9645, 0.7062, 0.5106], ["O", 0.5054, 0.034, 0.974], ["O", 0.5334, 0.4779, 0.9579], ["O", 0.3056, 0.8215, 0.7189], ["Si", 0.2582, 0.5451, 0.5728], ["O", 0.4907, 0.2884, 0.1332], ["O", 0.4631, 0.9114, 0.2129], ["Ga", 0.1541, 0.1724, 0.6106], ["O", 0.4684, 0.3801, 0.3237], ["O", 0.8105, 0.2328, 0.6366], ["Ga", 0.6137, 0.154, 0.374], ["O", 0.6221, 0.3398, 0.7634], ["O", 0.4767, 0.886, 0.8295], ["O", 0.354, 0.7303, 0.33], ["Si", 0.7318, 0.5622, 0.6264], ["O", 0.2064, 0.0261, 0.59], ["O", 0.9073, 0.3995, 0.7411], ["Si", 0.8617, 0.3541, 0.6234], ["O", 0.223, 0.2431, 0.7313], ["O", 0.7731, 0.6337, 0.1214]]}, "structure_after_r2scan": {"lattice_angstrom": [[12.107, -0.03, 0.106], [-0.03, 12.02, -0.155], [0.106, -0.155, 11.909]], "sites_fractional": [["O", 0.534, 0.8393, 0.4385], ["Ga", 0.4925, 0.0403, 0.1415], ["O", 0.6462, 0.0927, 0.1328], ["O", 0.639, 0.9645, 0.6029], ["Ga", 0.6577, 0.4092, 0.898], ["O", 0.2161, 0.8106, 0.2018], ["Si", 0.0959, 0.7197, 0.4868], ["Si", 0.0551, 0.4999, 0.9666], ["Si", 0.4244, 0.785, 0.7636], ["O", 0.3591, 0.6327, 0.5907], ["O", 0.211, 0.1887, 0.9909], ["Ga", 0.5366, 0.1001, 0.6275], ["O", 0.6737, 0.018, 0.3517], ["Si", 0.5648, 0.9788, 0.8705], ["O", 0.1368, 0.8483, 0.503], ["Si", 0.8373, 0.7497, 0.526], ["Ga", 0.8056, 0.9683, 0.4122], ["Ga", 0.1822, 0.277, 0.877], ["O", 0.2935, 0.2717, 0.26], ["Si", 0.232, 0.6976, 0.2703], ["O", 0.1337, 0.6796, 0.3619], ["O", 0.6014, 0.1976, 0.5222], ["O", 0.809, 0.8049, 0.6476], ["O", 0.4452, 0.6668, 0.8146], ["O", 0.7165, 0.8508, 0.1434], ["Si", 0.8785, 0.5055, 0.8123], ["O", 0.307, 0.0544, 0.8203], ["O", 0.086, 0.0565, 0.4211], ["Si", 0.6709, 0.7241, 0.1236], ["O", 0.7876, 0.4829, 0.9164], ["O", 0.7444, 0.4191, 0.5869], ["Si", 0.9691, 0.3621, 0.3953], ["O", 0.5859, 0.6844, 0.2217], ["O", 0.8737, 0.0105, 0.2714], ["O", 0.6789, 0.2602, 0.2816], ["O", 0.3697, 0.6383, 0.04], ["O", 0.0941, 0.3749, 0.358], ["Ga", 0.5079, 0.7228, 0.3417], ["Si", 0.5333, 0.8878, 0.5612], ["O", 0.3021, 0.4263, 0.0542], ["O", 0.5271, 0.6023, 0.4411], ["Ga", 0.8081, 0.3344, 0.2677], ["Ga", 0.3476, 0.1091, 0.953], ["O", 0.4088, 0.2569, 0.9138], ["Ga", 0.5367, 0.2293, 0.8339], ["Ga", 0.6504, 0.2505, 0.1156], ["Si", 0.4308, 0.2695, 0.2576], ["O", 0.9842, 0.5607, 0.8681], ["O", 0.8224, 0.5826, 0.7219], ["O", 0.8524, 0.0377, 0.7293], ["O", 0.767, 0.6316, 0.5178], ["Ga", 0.5052, 0.6293, 0.598], ["O", 0.4799, 0.1492, 0.2918], ["O", 0.7669, 0.367, 0.1237], ["Ga", 0.3323, 0.8863, 0.2661], ["Ga", 0.8278, 0.5067, 0.0781], ["O", 0.0873, 0.3807, 0.9115], ["O", 0.8808, 0.0518, 0.5079], ["O", 0.0824, 0.1366, 0.1913], ["O", 0.514, 0.783, 0.6482], ["Ga", 0.7343, 0.986, 0.2014], ["Ga", 0.2152, 0.1717, 0.1476], ["O", 0.253, 0.4538, 0.6645], ["Ga", 0.4938, 0.6364, 0.9565], ["Ga", 0.3041, 0.9701, 0.6977], ["O", 0.4581, 0.233, 0.6807], ["O", 0.9736, 0.4858, 0.0736], ["O", 0.3462, 0.0941, 0.1116], ["O", 0.1612, 0.5761, 0.9944], ["O", 0.467, 0.4141, 0.5724], ["O", 0.6348, 0.2707, 0.961], ["Si", 0.1771, 0.9712, 0.4647], ["O", 0.9545, 0.3682, 0.5316], ["Ga", 0.2299, 0.3429, 0.3942], ["Ga", 0.4345, 0.3741, 0.0149], ["O", 0.4369, 0.9832, 0.5962], ["O", 0.881, 0.4447, 0.3396], ["O", 0.2375, 0.5804, 0.2014], ["O", 0.9193, 0.2412, 0.3411], ["O", 0.1477, 0.6269, 0.5687], ["Ga", 0.9952, 0.1016, 0.3076], ["O", 0.5687, 0.0872, 0.7823], ["Ga", 0.3349, 0.3259, 0.6421], ["Ga", 0.4418, 0.4786, 0.4345], ["O", 0.2528, 0.2571, 0.5185], ["Ga", 0.7544, 0.926, 0.7186], ["O", 0.6846, 0.9261, 0.8562], ["Ga", 0.5866, 0.3333, 0.6124], ["O", 0.7984, 0.8221, 0.4232], ["O", 0.614, 0.5669, 0.6718], ["O", 0.6098, 0.7148, 0.0026], ["O", 0.285, 0.9697, 0.3856], ["Si", 0.2697, 0.5577, 0.0697], ["O", 0.2868, 0.4832, 0.447], ["O", 0.0137, 0.1669, 0.6482], ["Si", 0.8933, 0.1123, 0.6281], ["O", 0.9658, 0.7155, 0.5111], ["O", 0.5039, 0.0421, 0.9779], ["O", 0.5324, 0.4786, 0.9558], ["O", 0.3064, 0.8225, 0.7201], ["Si", 0.2563, 0.551, 0.5756], ["O", 0.4921, 0.2951, 0.1356], ["O", 0.4654, 0.9108, 0.2054], ["Ga", 0.1557, 0.1749, 0.6129], ["O", 0.4695, 0.365, 0.3419], ["O", 0.8109, 0.2222, 0.6245], ["Ga", 0.6136, 0.1553, 0.3707], ["O", 0.6241, 0.339, 0.7625], ["O", 0.4736, 0.8876, 0.8358], ["O", 0.3538, 0.7302, 0.3287], ["Si", 0.7366, 0.5569, 0.6222], ["O", 0.2103, 0.0295, 0.5916], ["O", 0.8967, 0.3875, 0.7456], ["Si", 0.8575, 0.346, 0.6226], ["O", 0.225, 0.2473, 0.7342], ["O", 0.7731, 0.6357, 0.1216]]}, "run_times": ["r²SCAN and HSE06 on the channel's crystal in our DFT code (4 atoms): 11 s on 16 vCPUs (Intel Xeon).", "melt, quench and vibrations of the glass with PET-MAD, 6 runs (116 atoms): 2,761 to 3,453 s each on 4 vCPUs (AMD EPYC).", "r²SCAN relaxation of the glass in our DFT code, 6 runs (116 atoms): 217 to 787 s each on 16 vCPUs (AMD EPYC, Intel Xeon).", "levels of the glass in our DFT code, once with HSE06 and twice with dielectric-dependent PBE0, 6 runs (116 atoms): 516 to 884 s each on 16 vCPUs (AMD EPYC, Intel Xeon).", "melt and quench of the insulator on the channel with PET-MAD, 10 runs (304 atoms): 851 to 1,774 s each on 16 vCPUs (AMD EPYC, Intel Xeon).", "r²SCAN relaxation of the stack in our DFT code, 10 runs (394 atoms): 406 to 622 s each on 16 vCPUs (AMD EPYC, Intel Xeon)."]}